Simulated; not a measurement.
{"step": "CH2CH* → CH2* + CH*", "face": "C49-TiSi₂(021)", "about": "Part of a network of reactions for the thermal atomic layer deposition of TiSi2 on itself. The slab was cut from the crystal at rev-vdW-DF2's lattice (a = 3.537, b = 13.585, c = 3.572 Å), and is 8.6 Å thick, with its lowest 56% of atoms held and Si outermost. In rev-vdW-DF2 it had the lowest surface energy, by only 0.1%, of 34 endings of 9 low-index faces that aren't polar, each in its smallest cell, at chemical potentials midway between those of the film's equilibria with its two neighbouring solids. In rev-vdW-DF2's tests of this slab with Cl, CO and an adatom, a finer k-mesh than the energies' moved an energy of adsorption by up to 0.010 eV (0.7%), a wider cell (where the site was the same) by 0.01 eV (0.8%), and more held layers by 0.04 eV (3.3%), where the percentages are of those energies' mean size. By rev-vdW-DF2's static energies this ending would take up more Si even at the film's Si-poor limit, so a lone fragment here binds to a face that would probably be partly covered. The solid TiSi2 of a cycle's reactions is the usual form, against which this one's static energy is -0.015 eV an atom in rev-vdW-DF2. The film is taken to be this form of the crystal, though it may grow in another, or be amorphous.", "method": "Plane-wave PAW DFT in our DFT code. rev-vdW-DF2 made the structures and vibrations, from starts that learned potentials proposed, and r²SCAN+rVV10, optB88-vdW and RPBE are single points on those structures. optB88-vdW is close kin to rev-vdW-DF2, so their agreement shows little, and RPBE has no dispersion, so it binds large fragments too weakly. A star marks what is adsorbed. Each fragment is alone in its cell on a clean face, where a film that grows is crowded and rough. Energies are electronic, with no zero-point energy unless they say so. The slab is Ti30Si60, with its lowest 50 atoms held, in a cell of 1.36 nm² by 25 Å, with a dipole correction. Its k-mesh is 2×2 shifted for structures and 3×3 for energies, which are extrapolated from a Gaussian smearing of 0.2 eV. Each energy had a search for lower electronic states. rev-vdW-DF2's also tested for a magnet, and the other methods have spin only where it found one. Wavenumbers are with the slab held still, so by the reduced mass the stretch of a bond to one of its atoms is too low, by up to about half where that atom is much the lighter. Reactants and products are each at their lowest found, and apart, from runs that aren't among those timed here. Atoms count as bonded within 1.22 times the sum of their covalent radii plus 0.1 Å, and hollows of different stacking aren't told apart.", "search": "The learned potential PET-MAD began 18 scans and 40 guesses with the bonds half made, and refined the lowest, which it also tried at 24 other places. Another learned potential climbed from 32 copies of the lowest tops. DFT tried 2 of the lowest paths, and a lower one may exist. Moves between sites and conformers are taken to be faster than the step. One calculator jumped between all these structures, which is the likely cause of any warning on its trajectory's energy.", "known_errors": ["Against 15 barriers of small molecules on Ru, Rh, Ir and NiAl, derived from measurements (three are those of functionals that match molecular beams, one of them RPBE), the mean absolute error was 0.41 eV (46% of the mean size) in rev-vdW-DF2, 0.50 (55%) in r²SCAN+rVV10, 0.35 (39%) in optB88-vdW and 0.16 (18%) in RPBE. On average rev-vdW-DF2 put the 7 from the gas 0.56 eV (77%) too low, the 5 splittings on the surface 0.29 eV (31%) too low and the 3 recombinations 0.28 eV (22%) too high. In rev-vdW-DF2, 29 differences between them of over 0.2 eV (0.87 on average) were 58% off, and 86% had the right sign. So rev-vdW-DF2 missed our pass mark (0.2 eV and 25%, with differences under 50% off and 85% right in sign). RPBE met it. Trends between faces are barely tested. No measured case had a halogen, a precursor or a large ligand, or was on Mo or a silicide.", "A random 162 steps were searched again on PET-MAD alone, about three times as hard and from another seed. In rev-vdW-DF2 its top was over 0.1 eV lower (about 14% of a typical barrier) in 24, and that much higher in 11. Only 10 of the lower ones were converged saddles that lead to the products, and those were at most 0.5 eV lower.", "As a test of the program alone, VASP made r²SCAN+rVV10 single points on the same structures for 1099 steps of smaller fragments without spin. Its barriers differed from our DFT code's by a mean 0.004 eV (0.6% of their mean size), and by at most 0.03."], "outcome": "The top is a saddle that was converged on DFT's forces, with a negative curvature along its mode. DFT relaxations from its two sides gave the structures before and after it. Those could stop at 0.05 eV/Å, so either may be a shelf and no true minimum.", "top_above_the_reactants_eV": {"rev-vdW-DF2": 0.89, "r²SCAN+rVV10": 0.93, "optB88-vdW": 0.9, "RPBE": 1.01, "range": "0.12 eV, 13% of their mean size (0.04 eV without RPBE)"}, "reaction_energy_eV": {"rev-vdW-DF2": -0.27, "r²SCAN+rVV10": -0.42, "optB88-vdW": -0.27, "RPBE": -0.2, "range": "0.22 eV, 76% of their mean size (0.15 eV without RPBE)", "signs": "agree"}, "rates": {"about": "By transition-state theory, at kT/h over the highest in free energy of the top and the two sides, with no tunnelling, diffusion or count of equivalent paths. Where two fragments meet, a constant is per site, and is to be multiplied by both coverages. The adsorbate's atoms vibrate harmonically on a rigid slab, with imaginary modes and those under 50 cm⁻¹ raised to that, which understates the entropy of what is loosely bound.", "°C": [200, 300, 400], "forward": {"rev-vdW-DF2_zero_point_change_to_the_top_eV": -0.12, "rev-vdW-DF2_prefactor_over_the_top_at_300_°C_per_s": "4.6e+12", "log10_rate_constant_per_s": {"rev-vdW-DF2": [4.4, 5.9, 6.9], "r²SCAN+rVV10": [3.9, 5.5, 6.6], "optB88-vdW": [4.3, 5.8, 6.9], "RPBE": [3.1, 4.8, 6.0], "range": [1.3, 1.1, 0.9], "range_without_RPBE": [0.5, 0.4, 0.3]}}, "backward": {"rev-vdW-DF2_zero_point_change_to_the_top_eV": -0.01, "rev-vdW-DF2_prefactor_over_the_top_at_300_°C_per_s": "5.1e+12", "log10_rate_constant_per_s": {"rev-vdW-DF2": [0.4, 2.6, 4.1], "r²SCAN+rVV10": [-1.7, 0.9, 2.6], "optB88-vdW": [0.3, 2.5, 4.0], "RPBE": [-0.2, 2.1, 3.7], "range": [2.1, 1.7, 1.5], "range_without_RPBE": [2.1, 1.7, 1.5]}}}, "in_rev-vdW-DF2": {"apart": {"CH2CH*": "C to 1 Si and 1 Ti; C to 1 Ti", "CH2*": "C to 1 Si and 1 Ti", "CH*": "C to 2 Si and 2 Ti"}, "along_the_path": {"before": {"eV_against_the_top_on_the_structures_mesh": -0.75, "parting_C1–C3_Å": 1.5, "bonded": "C to 1 Si and 2 Ti; H to 1 Ti; C to 1 Si and 1 Ti"}, "top": {"eV_against_the_top_on_the_structures_mesh": 0.0, "parting_C1–C3_Å": 2.25, "bonded": "C to 1 Si and 2 Ti; C to 1 Si and 1 Ti"}, "after": {"eV_against_the_top_on_the_structures_mesh": -0.08, "parting_C1–C3_Å": 2.7, "bonded": "C to 1 Si and 2 Ti; C to 1 Si and 1 Ti"}}, "at_the_top": {"bonds_to_the_slab_Å": {"C1–Si(s)": [1.84], "C1–Ti(s)": [2.22, 2.22], "C3–Si(s)": [1.85], "C3–Ti(s)": [2.33]}, "own_bonds_Å": {"C1–H2": 1.09, "C3–H4": 1.1, "C3–H5": 1.09}, "bader_charge_e": -2.07, "bader_charges_e": {"C1": -1.29, "H2": 0.06, "C3": -0.94, "H4": 0.05, "H5": 0.05}, "work_function_eV": {"clean": 4.95, "with_it": 4.71}, "d_band_centre_of_the_bonded_atoms_when_clean_eV": 1.01, "largest_move_of_a_slab_atom_Å": 0.29, "wavenumbers_cm-1": "185i 221 273 366 482 542 567 644 749 885 961 1301 2990 3054 3071", "structure_Å": "C1 0.00 0.00 0.54; H2 0.11 -0.42 1.54; C3 -2.20 -0.18 0.93; H4 -2.59 0.71 1.44; H5 -1.83 -0.92 1.64; Ti(s) 1.11 -1.20 -0.97; Ti(s) -1.37 0.93 -0.94; Si(s) 1.08 1.42 0.10; Si(s) -3.22 -1.00 -0.38"}}, "run_times": ["a search for a fragment's poses with the learned potential PET-MAD (95 atoms): 152 s on 16 vCPUs (Intel Xeon).", "a search for a step's saddles with the learned potential PET-MAD (95 atoms): 544 s on 16 vCPUs (Intel Xeon).", "rev-vdW-DF2 search for a saddle and its ends in our DFT code, with the learned potential PET-MAD choosing the steps (95 atoms): 498 s on 16 vCPUs (AMD EPYC).", "rev-vdW-DF2 relaxation of a slab in our DFT code (90 atoms): 52 s on 16 vCPUs (Intel Xeon).", "rev-vdW-DF2 single point on a slab in our DFT code, with a search for lower electronic states, 3 runs (90 to 95 atoms): 31 to 302 s each on 16 vCPUs (AMD EPYC, Intel Xeon).", "r²SCAN+rVV10 single point on a slab in our DFT code, with a search for lower electronic states, 2 runs (90 to 95 atoms): 119 to 181 s each on 16 vCPUs (AMD EPYC, Intel Xeon).", "optB88-vdW single point on a slab in our DFT code, with a search for lower electronic states, 2 runs (90 to 95 atoms): 33 to 75 s each on 16 vCPUs (AMD EPYC, Intel Xeon).", "RPBE single point on a slab in our DFT code, with a search for lower electronic states, 2 runs (90 to 95 atoms): 44 to 63 s each on 16 vCPUs (AMD EPYC).", "searches for saddles and their ends with a learned potential, and not DFT (95 atoms): 23 s on one shared H100.", "rev-vdW-DF2 force constants of an adsorbate by finite differences in our DFT code (95 atoms): 427 s on 16 vCPUs (AMD EPYC)."]}